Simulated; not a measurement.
{"formula": "Ag2OsCl6", "space_group": "R-3", "property": "magnetic ordering temperature, exchange couplings and magnons", "method": {"name": "r²SCAN+rVV10 fit to collinear orders' energies, with a classical Monte Carlo", "program": "The DFT code and UppASD 6.0.2", "known_error": "On insulators in our tests, it came within a quarter of the measured ordering temperature for 8 of 17, and was mostly too high."}, "notes": ["These values belong to the calculated collinear order, which may well not be the real one, and another order would have others.", "The couplings are from the energies of collinear orders, with the relaxed crystal held. 12 runs were made, in cells of up to 36 atoms. The k-meshes have 30 to 60 points. The order's distortion, which is averaged out of the structure, is left out of these runs too. It lowers the calculated order, so the model can understate that order's stability and its ordering temperature.", "The Curie–Weiss temperature is much rougher than an ordering temperature, and can have the wrong sign where couplings compete.", "With the same couplings, quantum spins S would have mean-field and Curie–Weiss temperatures (S + 1)/S times as large as these classical ones.", "The values leave out spin–orbit coupling.", "The remaining notes are on the crystal's structure and ground state.", "Without a U, the gap in r²SCAN+rVV10 of a compound with moments on an open d shell can be several times too narrow.", "The magnetic orders were compared without spin–orbit coupling, which is strong on Os, and can change which is lowest.", "r²SCAN+rVV10 can choose the wrong magnetic order, or give one to a crystal that really has none."], "caution": "Some of these results are doubtful; see the notes after them.", "values": {"neel_temperature_K": null}, "structure": {"cell": {"a": 6.474, "c": 16.421}, "sites": [["Ag", "6c", 0, 0, 0.2499], ["Os", "3a", 0, 0, 0], ["Cl", "18f", 0.0521, 0.3177, 0.0815]], "relaxed_in": "r²SCAN+rVV10", "starting_structure": "a calculated one, made by putting other elements into a structure from the Materials Project or the Crystallography Open Database and relaxing it with the learned potential PET-OMat"}, "ground_state": {"method": "r²SCAN+rVV10", "program": "dft", "energy_above_hull_meV_per_atom": 0, "magnetic_order": "antiferromagnetic"}, "notes_on_the_results": {"notes": ["The fit is too poor for any of the figures below to be given as a value. Such a misfit comes from couplings of more than two spins, from orbitals that are filled differently in different orders, or from longer couplings than could be fitted.", "They are fitted to E = −Σ J e·e over pairs of unit vectors, so a positive J favours parallel spins. There are 3 couplings, out to 9.3 Å, which take in those of longer bonds. Of the couplings, 2 are too small to tell from none, and taken as none. The fit misses the energies by 2.7 meV per spin, where those energies span 9.9 meV per spin. The spins are Os 2.0 μB, by the orders' net moments.", "The chief couplings in meV, each with the first atom's number of such neighbours and how their spins lie: Os–Os −1.10 (6 at 6.47 Å, 67% opposed).", "All of one atom's couplings add up to: Os +2.20 meV. In such a sum each counts as positive where it favours this order. In the model, parallel spins lie 4.4 meV per spin above this order, with the structure held.", "Cooled in UppASD, the model ends in a spiral or canted state, 0.55 meV per spin below this order. That gain is 33.3% of the cooled state's energy. In that state the Os–Os pairs at 6.47 Å that are parallel in this order have a mean cosine of −0.50, and the Os–Os pairs at 6.47 Å that are opposed in this order have a mean cosine of −0.50. The gain is under twice what the fit misses its own energies by, so it doesn't show which state is really lower.", "In a classical Monte Carlo (UppASD) the cooled state orders at 3.9 K, against 13 K in mean field. That state isn't the collinear order that was calculated. In one direction its order has next to no stiffness, since its layers or chains are hardly coupled or since couplings cancel, and a lone layer or chain of such spins never quite orders. So the Monte Carlo's figure is only an estimate: the temperature at which the order spreads across the finite sample that was simulated, or across one of its layers. Whether and where the real crystal orders would depend on its anisotropy and on quantum fluctuations, which are left out. The Curie–Weiss temperature is −26 K for these classical spins.", "The remaining notes are on the crystal's structure and ground state.", "The crystal's relaxation moved far from the starting structure.", "In its magnetic order, a distortion strains the crystal by up to 1.5% and shifts atoms by up to 0.10 Å, which is averaged out in the structure that is given."]}, "run_times": {"this_property": ["r²SCAN+rVV10 single point, 12 runs (spin-polarised): from 8 s (18 atoms, 49 k-points) to 2.5 min (36 atoms, 30 k-points) on 16 vCPUs, summing to 11 min.", "UppASD, classical Heisenberg Monte Carlo temperature scan with the model's ground state (2 spins and 6 couplings per cell, supercells of some thousands of spins): 56 s on 16 vCPUs (AMD EPYC).", "Together these used 3.2 vCPU-hours."]}}